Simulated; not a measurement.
{"formula": "AgMgF3", "space_group": "Pnma", "property": "orbital make-up of the electronic states", "method": {"name": "r²SCAN, with Löwdin's projections of the states", "program": "our DFT code", "known_error": "In our tests on 61 crystals, our DFT code and VASP agreed within 0.05 eV on a centre and 1 point on a share nine times in ten, but another choice of orbitals often changes a share by 10 to 60% of itself, and typically moves a centre by 0.1 eV, or by 0.3 for an early metal's d and 0.7 for a metal's p."}, "notes": ["Our DFT code projects the states on free atoms' orbitals, made orthogonal by Löwdin's method, and our own script averages over energy, so counts and shares are approximate.", "A shell's centre is the mean energy of the middle 80% of its filled states, over all its element's atoms, and its marks are the means around their 10% and 90% points. Its count includes its share of the bonds, so a formally empty shell has one too.", "What a shell has below the lowest energy that is counted, as in the 2s bands of N, O and F, is left out, so its count can be short.", "Energies are from the valence-band top, and states are counted down to −12 eV. A shell may have gaps between its marks, so its centre is a mean and needn't be a level. Weight in a distant band can pull a mark far out, and the centre too.", "The shares of the highest filled and the lowest empty state are means over any states that are degenerate with them. Those within 0.3 eV can differ, since a flatter band nearby can outweigh that state.", "The remaining notes are on the crystal's structure and ground state.", "r²SCAN puts Cu's and Ag's filled d levels too high, so such a compound's gap is typically 1 to 2 eV too narrow, and can close."], "caution": "Some of these results are doubtful; see the notes after them.", "structure": {"cell": {"a": 5.539, "b": 7.773, "c": 5.53}, "sites": [["Ag", "4c", 0.015, 0.25, 0.5044], ["Mg", "4a", 0, 0, 0], ["F", "4c", 0.4925, 0.25, 0.4299], ["F", "8d", 0.2307, 0.5364, 0.2694]], "relaxed_in": "r²SCAN", "starting_structure": "a calculated one from the Alexandria database"}, "values": {"filled_shells": {"Ag 4d": {"electrons_per_atom": 10.0, "centre_eV": -0.44, "lower_mark_eV": -2.1, "upper_mark_eV": -0.1}, "F 2p": {"electrons_per_atom": 5.8, "centre_eV": -3.55, "lower_mark_eV": -4.8, "upper_mark_eV": -2.1}}, "shares_within_0.3_eV_of_the_valence_band_top_percent": {"Ag 4d": 83, "F 2p": 16}, "shares_within_0.3_eV_of_the_conduction_band_bottom_percent": {"F 2p": 3, "the rest": 96}, "shares_of_the_highest_filled_state_percent": {"Ag 4d": 81, "F 2p": 19}, "shares_of_the_lowest_empty_state_percent": {"F 2p": 1, "the rest": 98}}, "ground_state": {"method": "r²SCAN", "program": "our DFT code", "energy_above_hull_meV_per_atom": 0, "magnetic_order": "none"}, "notes_on_the_results": {"notes": ["The rest of the states lies in shells that aren't named, such as most elements' outer s, or in no orbital, as between the atoms. At the conduction-band bottom it is so large that the named shells are a poor description. Most metals' empty p shells aren't projected on, so their neighbours' counts and shares take in part of that weight."]}, "run_times": {"this_property": ["Our DFT code, r²SCAN single point with density of states (20 atoms, 100 k-points, 700-point k-mesh for the density of states): 24 s on 16 vCPUs (AMD EPYC)."]}}